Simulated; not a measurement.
{"formula": "UH8C14O6", "space_group": "C2/m", "property": "relaxed structure and formation energy", "method": {"name": "r²SCAN+rVV10", "program": "dft", "known_error": "On molecular and organic crystals with hydrogen in our tests, none with a Hubbard U, it put 14 formation energies 0.1 eV per atom below their measured enthalpies, and made volumes 5% too small, on average."}, "notes": ["The values with spin–orbit coupling rest on a further run, with no atom moved. All the others leave it out. With Pa to Cm we haven't tested the coupling's effect on the formation energy against measurement, and it can differ much between functionals and between programs.", "The hull is built from a list of measured and predicted phases of these elements, in the same method. Most of those were relaxed by a learned potential and then loosely by DFT, which in a few left the potential's cell as it was.", "In our tests the cohesive energies of Th to Cm missed by up to 1 eV per atom.", "The formation energy leaves out zero-point energy, which matters with so much hydrogen.", "An organic compound can lie far above the hull and still keep, since its bonds change only over high barriers.", "A label such as H1 counts that element's sites, in the structure's order.", "Our list of phases has no other structure of this formula, so none was compared.", "Uranium has no stable isotope, so this crystal is radioactive.", "The gap in r²SCAN+rVV10 is typically 20 to 30% too narrow, by our tests.", "With spin–orbit coupling a gap in r²SCAN+rVV10 is usually too narrow, so it needn't be nearer the real one than the gap without."], "caution": "Some of these results are doubtful; see the notes after them.", "structure": {"cell": {"a": 8.88, "b": 14.51, "c": 5.223, "beta": 106.78}, "sites": [["U", "2a", 0, 0, 0], ["H", "8j", 0.1308, 0.2664, 0.2139], ["H", "8j", 0.1335, 0.4342, 0.2147], ["C", "4h", 0, 0.1537, 0.5], ["C", "4h", 0, 0.255, 0.5], ["C", "4h", 0, 0.4491, 0.5], ["C", "8j", 0.0733, 0.3039, 0.3386], ["C", "8j", 0.0741, 0.3991, 0.3404], ["O", "4i", 0.202, 0, 0.0113], ["O", "8j", 0.0475, 0.1115, 0.3253]], "relaxed_in": "r²SCAN+rVV10", "before_relaxation": {"source": "a measured one from the Crystallography Open Database", "space_group": "C2/m", "cell": {"a": 9.01, "b": 14.474, "c": 5.307, "beta": 103.36}, "sites": [["U", "2a", 0, 0, 0], ["H", "8j", 0.1163, 0.2717, 0.2252], ["H", "8j", 0.121, 0.4303, 0.2322], ["C", "4h", 0, 0.1524, 0.5], ["C", "4h", 0, 0.2551, 0.5], ["C", "4h", 0, 0.4488, 0.5], ["C", "8j", 0.0694, 0.3034, 0.3383], ["C", "8j", 0.0708, 0.399, 0.3409], ["O", "4i", 0.1962, 0, 0.0177], ["O", "8j", 0.033, 0.1104, 0.3163]]}}, "values": {"formation_energy_eV_per_atom": -0.635, "energy_above_hull_meV_per_atom": 191, "cohesive_energy_eV_per_atom": 5.8, "band_gap_eV": 1.66, "gap_is_direct": false, "least_direct_gap_eV": 1.68, "density_g_per_cm3": 2.63, "volume_Å3_per_atom": 11.11, "magnetic_order": "none", "formation_energy_with_spin_orbit_eV_per_atom": -0.638, "band_gap_with_spin_orbit_eV": 1.5, "least_direct_gap_with_spin_orbit_eV": 1.54, "dimensions_of_bonding": 2, "is_polar": false, "nearest_neighbours_Å": {"H–C": 1.08, "C–O": 1.27, "C–C": 1.38, "U–O": 1.78}, "neighbours": {"U": "6 O (2 at 1.78 and 4 at 2.30 Å, the nearest two 180° apart) [UO₆ octahedron, uneven bonds]", "H1 and H2": "1 C at 1.08 Å", "C1": "2 O at 1.27 Å (122° apart) and 1 C at 1.47 Å", "C2 and C3": "3 C at 1.40 to 1.48 Å", "C4 and C5": "1 H at 1.08 Å and 2 C at 1.38 to 1.40 Å (C–C–C 120 to 121°)", "O1": "1 U at 1.78 Å", "O2": "1 C at 1.27 Å and 1 U at 2.30 Å"}, "lowest_mixture_of_other_formulas": [{"formula": "C", "share_of_atoms": 0.483}, {"formula": "H2O", "space_group": "R-3", "share_of_atoms": 0.414, "formation_energy_eV_per_atom": -1.067, "structure_is_from": "the Materials Project"}, {"formula": "UO2", "space_group": "Cmce", "share_of_atoms": 0.103, "formation_energy_eV_per_atom": -3.712, "structure_is_from": "our own calculations"}], "energy_above_that_mixture_meV_per_atom": 191}, "measured": ["Measured at an unlisted temperature: a = 9.010 Å, b = 14.474 Å, c = 5.307 Å and β = 103.36° (Mihalcea et al., Crystal Growth & Design, 2012; COD 4506789). The relaxed volume is 4.3% smaller. In the measured cell, the relaxed fractional coordinates put every atom within 0.18 Å of its measured place. One C atom's 2 nearest O in the measured crystal lie at a mean of 1.24 Å, and in the relaxed one the same atoms lie at a mean of 1.27 Å. Either the calculation or the measurement may be at fault, since published coordinates are often much less sure than the cell.", "Measured: volume 11.61 Å³/atom (293 K, diffraction)."], "notes_on_the_results": {"notes": ["DFT reaches this structure both by itself and after a learned potential has taken the relaxation's first steps. No distortion of lower symmetry was looked for, except any that an order of spins or orbitals brings, so the crystal may be unstable against one.", "In a separate calculation of its elastic constants at 0 K, a strain lowered the structure's energy, so it came out mechanically unstable. These values are for it undistorted.", "The strongest bonds, judged by their lengths, form layers, and the shortest contact between those is H–O at 2.33 Å. Between atoms other than H it is C–O at 3.19 Å.", "The formation energy is relative to α-U, H₂ molecules, graphite and O₂ molecules.", "No moments survive from a start with parallel spins.", "The band gap is indirect, from the zone-boundary point k = (0, 1, 0) to the zone-boundary point k = (0.5, 0.5, −0.5). The least direct gap lies at the zone-boundary point k = (0, 1, 0). Here k is in the reciprocal axes of the conventional cell."]}, "run_times": {"relaxation_and_ground_state": ["The learned potential PET-OMat, first guess at the structure, which DFT may not use (29 atoms): 18 s on 4 vCPUs (AMD EPYC).", "r²SCAN+rVV10 single point, 2 runs (29 atoms, spin-polarised): 25 s (30 k-points) and 25 s (36 k-points) on 16 vCPUs (AMD EPYC).", "r²SCAN+rVV10 single point (29 atoms, 24 k-points): 26 s on 4 vCPUs (AMD EPYC).", "r²SCAN+rVV10 relaxation, 5 runs (29 atoms): from 21 s (36 k-points, 2 steps) to 2.8 min (30 k-points, 20 steps) on 16 vCPUs (AMD EPYC), summing to 5.5 min.", "r²SCAN+rVV10 single point with band energies, 3 runs (29 atoms, 36 k-points): from 13 s (bands at 20 k-points) to 18 s (bands at 94 k-points) on 16 vCPUs (AMD EPYC), summing to 47 s.", "r²SCAN+rVV10+SOC single point with band energies, 2 runs (29 atoms, 24 k-points): 49 s (bands at 11 k-points) and 7.7 min (with a search for the band edges over many further k-points) on 16 vCPUs (AMD EPYC).", "Together these used 4.2 vCPU-hours."]}}